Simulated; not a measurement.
{"formula": "Fr2KCrCl6", "space_group": "Fm-3m", "property": "Bader charges", "method": {"name": "r²SCAN+U+rVV10 (U = 1 eV on Cr), with Bader's analysis of the density", "program": "our DFT code", "known_error": "In our tests on over 100 crystals, our DFT code's and VASP's mean charges of an element differed by 0.01 e in the median, and by about 0.3 e at most, in perchlorates, where our DFT code's match a calculation with all the electrons."}, "notes": ["A Bader charge is not an oxidation state: in a salt it's usually smaller, and in an alloy it also counts how the atoms share the space.", "Our own script averages the atoms' charges, and gives any maximum of the density on a bond between two like atoms of a non-metal or metalloid to those atoms.", "The values leave out spin–orbit coupling.", "The remaining notes are on the crystal's structure and ground state.", "Nearly all the compounds of Fr from which the hull is built are copies of like elements' compounds, so a missing competing phase is likelier than usual.", "In our tests on five chlorides and bromides, the gap in r²SCAN with a U was up to 1.5 eV too narrow.", "r²SCAN+U+rVV10 can choose the wrong magnetic order, or give one to a crystal that really has none."], "structure": {"cell": {"a": 10.63}, "sites": [["Fr", "8c", 0.25, 0.25, 0.25], ["K", "4a", 0, 0, 0], ["Cr", "4b", 0.5, 0.5, 0.5], ["Cl", "24e", 0.278, 0, 0]], "relaxed_in": "r²SCAN+U+rVV10 (U = 1 eV on Cr)", "starting_structure": "a guess, made by putting other elements into another crystal's structure, with its cell estimated from like compounds, by learned potentials and a fit to DFT's volumes"}, "values": {"mean_charges_e": {"Fr": 0.89, "K": 0.85, "Cr": 1.69, "Cl": -0.72}, "mean_basin_volumes_Å3": {"Fr": 42.2, "K": 19.1, "Cr": 9.1, "Cl": 31.3}}, "ground_state": {"method": "r²SCAN+U+rVV10", "program": "our DFT code", "energy_above_hull_meV_per_atom": 0, "magnetic_order": "antiferromagnetic"}, "notes_on_the_results": {"notes": ["The remaining notes are on the crystal's structure and ground state.", "The spins lie 7.5 Å or more apart and hardly couple, so they would be paramagnetic at all but the lowest temperatures."]}, "run_times": {"this_property": ["Our DFT code, r²SCAN+U+rVV10 single point with Bader charges (20 atoms, 64 k-points, spin-polarised): 37 s on 16 vCPUs (Intel Xeon)."]}}